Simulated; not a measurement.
{"formula": "V2O3", "space_group": "C2/c", "property": "lattice thermal conductivity", "of": {"temperature_K": 600}, "method": {"name": "the phonons' Boltzmann equation with three-phonon, four-phonon and isotope scattering but none by spins, and wave-like tunnelling between branches, on forces from r²SCAN+U", "program": "The DFT code, phono3py 4.13 and FourPhonon 1.3, with our own scripts for the force constants", "known_error": "Our test against measurement left out runs that failed such a check."}, "notes": ["The forces are those of its antiferromagnetic order at 0 K. Heat that the spins carry is left out, and so is their scattering of phonons. In our test at 300 K, MnF₂, MnO and MnTe, and NiO and Fe₂O₃ with a U, came out at 0.7 to 1.4 times their measured conductivities, but Cr₂O₃ at 3.4 times.", "Wavevectors q are in the reciprocal axes of the conventional cell.", "The remaining notes are on the crystal's structure and ground state.", "In our tests on oxides, the gap in r²SCAN with a U missed measured ones by 0.5 eV on average, and was about as often too wide as too narrow.", "r²SCAN+U can choose the wrong magnetic order, or give one to a crystal that really has none.", "With a U, an order of the d orbitals can distort a crystal far more than it really does."], "caution": "Some of these results are doubtful; see the notes after them.", "structure": {"cell": {"a": 8.631, "b": 5.074, "c": 5.545, "beta": 123.34}, "sites": [["V", "8f", 0.0955, 0.2469, 0.0482], ["O", "4e", 0, 0.0696, 0.25], ["O", "8f", 0.1527, 0.4, 0.7579]], "relaxed_in": "r²SCAN+U (U = 1 eV on V)", "starting_structure": "a measured one from the Crystallography Open Database"}, "values": {"conductivity_W_per_m_K": null}, "ground_state": {"method": "r²SCAN+U", "program": "dft", "energy_above_hull_meV_per_atom": 0, "magnetic_order": "antiferromagnetic", "kind_of_order_is_decided_in_this_method": false}, "notes_on_the_results": {"notes": ["The conductivity isn't settled, since the fitted force constants miss the cubic forces by 26.2%, where the limit is 25%. That is a failure of the fit, which in a magnet or a metal can come of the electrons changing their state as the atoms move.", "The solution itself came to 10.00 W/(m K), as a mean over directions. That and the figures below may be far off, and count as no values. The force constants were fitted to the forces in 70 randomly displaced supercells, with Born charges found by perturbation theory with PBEsol+U, on the crystal as relaxed in that.", "By direction, the solution came to 10.6 W/(m K) along a, 9.05 along b and 10.5 along c.", "The heat capacity is 3.77 MJ/(m³ K). In displacements as large as classical thermal motion's, the cubic forces are 22% of the harmonic ones. The strongest bonds set that figure, which says little of a loosely held atom. Over all the modes, most of which carry little heat, the phonons' widths are on average 2.1% of their frequencies. Four-phonon collisions make 6% of the scattering of those that carry the heat.", "Half of the heat is carried by phonons below 116 cm⁻¹, and nine tenths below 280, in a spectrum that reaches 690. Half is carried by free paths of over 18 nm, in modes that hold 1.3% of the heat capacity. Half is carried by phonons that are faster than 4.1 km/s, and half by those that live longer than 3.7 ps. These medians follow whichever modes still carry the heat, so more scattering can raise them.", "By frequency, in steps of 50 cm⁻¹ from zero, the shares of the heat are 17, 28, 21, 13, 7, 7 and 3%, with 5% above 350. By branch, counted from the lowest at each wavevector, the first 6 carry 28, 23, 25, 3, 2 and 2%, and the other 24 together 17%.", "These are the 8 modes with the largest shares of the heat on this mesh of 990 wavevectors, each with its number of equivalent wavevectors, its frequency, speed and lifetime, and their joint share: branch 3 at q = (0, 0, 1/9), ×2, 66 cm⁻¹, 8.1 km/s, 26 ps, 2.9%; branch 3 at q = (0, 1/11, 0), ×2, 48 cm⁻¹, 7.9 km/s, 34 ps, 2.5%; branch 3 at q = (1/5, 0, −1/9), ×2, 72 cm⁻¹, 8.6 km/s, 16 ps, 2.0%; branch 1 at q = (1/5, 0, 0), ×2, 39 cm⁻¹, 4.3 km/s, 50 ps, 1.6%; branch 3 at q = (1/5, 1/11, −1/9), ×4, 86 cm⁻¹, 8.3 km/s, 8.2 ps, 1.6%; branch 1 at q = (0, 1/11, 0), ×2, 24 cm⁻¹, 3.9 km/s, 83 ps, 1.5%; branch 1 at q = (0, 1/11, 1/9), ×4, 42 cm⁻¹, 4.3 km/s, 29 ps, 1.4%; branch 3 at q = (1/5, 1/11, 0), ×4, 88 cm⁻¹, 7.9 km/s, 7.9 ps, 1.4%. The modes nearest Γ also stand for the longer waves that the mesh misses, so their shares, and those of the lowest frequencies, depend on the mesh.", "It would be 6% higher without four-phonon scattering, the same with one isotope of each element, and the same by relaxation times. Tunnelling between modes gives 6% of it, or 0.58 W/(m K), which is left out of the shares of the heat above. Tunnelling isn't calculated again for any figure in grains, with one isotope or without four-phonon scattering. Our own correction for the longest sound waves, which phono3py's mesh samples poorly, gives 11% of the conductivity. In grains of 100 nm, whose walls scatter every phonon, it is 7.49 W/(m K), or 75% as much.", "A separate calculation of its harmonic spectrum, by frozen waves, found no imaginary mode at its own wavevectors.", "The remaining notes are on the crystal's structure and ground state.", "The crystal's relaxation began in space group R-3c with 10 atoms in the primitive cell, and didn't keep that symmetry.", "The magnetic order is undecided, since the states that were compared may fill their orbitals differently.", "Against the structure on which the magnetic orders were first compared, the lowest one's relaxation strains the crystal by up to 2.5% and shifts atoms by up to 0.07 Å."]}, "run_times": {"this_property": ["Drawing of randomly displaced supercells: 2 s on 4 vCPUs (AMD EPYC).", "r²SCAN+U single point, 70 runs (spin-polarised): from 1.9 min (60 atoms, 12 k-points) to 15 min (100 atoms, 18 k-points) on 16 vCPUs, summing to 6.9 h.", "r²SCAN+U single point, 4 runs (spin-polarised): from 4.4 min (60 atoms, 16 k-points) to 24 min (100 atoms, 2×2×2 k-mesh) on 32 vCPUs, summing to 50 min.", "r²SCAN+U single point, with its SCF unconverged, 3 runs (spin-polarised): from 6.9 min (80 atoms, 2×2×2 k-mesh) to 16 min (100 atoms, 2×2×2 k-mesh) on 16 vCPUs (AMD EPYC), summing to 34 min.", "PBEsol+U single point, 4 runs (20 atoms, spin-polarised): from 9 s (36 k-points, light settings) to 25 s (48 k-points) on 4 vCPUs (AMD EPYC), summing to 68 s.", "PBEsol+U single point, 2 runs (20 atoms, spin-polarised): 17 s (200 k-points) and 49 s (256 k-points) on 16 vCPUs.", "PBEsol+U search for the lowest filling of the orbitals, 2 runs (20 atoms, 18 k-points, spin-polarised, light settings): 7 to 44 s each on 4 vCPUs (AMD EPYC).", "PBEsol+U relaxation (20 atoms, 96 k-points, spin-polarised, 6 steps): 41 s on 16 vCPUs (AMD EPYC).", "PBEsol+U single point with band energies, 2 runs (20 atoms, 200 k-points, spin-polarised): 13 s (bands at 33 k-points) and 39 s (bands at 194 k-points) on 16 vCPUs (AMD EPYC).", "PBEsol+U DFPT permittivity and Born charges with their ground state (20 atoms, 120 k-points, 640-point k-mesh for the field's response in a reduced basis, spin-polarised): 4.9 min on 32 vCPUs (AMD EPYC).", "phono3py and FourPhonon, phonon Boltzmann transport with three-phonon scattering and randomly sampled four-phonon processes, after a fit of force constants to given forces (10 atoms, 990 three-phonon q-points): 4.1 min on 16 vCPUs (Intel Xeon).", "Together these used 151 vCPU-hours."]}}